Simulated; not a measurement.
{"formula": "Cu2InBr8", "space_group": "C2/m", "property": "relaxed structure and formation energy", "method": {"name": "r²SCAN+rVV10", "program": "dft", "known_error": "On layered crystals in our tests, it missed measured formation enthalpies by 0.08 eV per atom and volumes by 1.9% on average. Its competing phases and elements may have used any of our builds. Put on one zero, their energies agreed within 0.13 meV per atom in nine of ten, but about one magnetic run in fifty ended in another state."}, "notes": ["The hull is built from a list of measured and predicted phases of these elements, in the same method. Most of those were relaxed by a learned potential and then loosely by DFT, which in a few left the potential's cell as it was.", "In our tests the cohesive energies of 22 transition metals missed by 0.4 eV per atom on average, and a compound carries its elements' errors in proportion.", "The states at the Fermi level are averaged over about 0.1 eV.", "A label such as Br1 counts that element's sites, in the structure's order.", "The formation energy is relative to fcc Cu, fcc In and solid Br₂.", "Our list of phases has no other structure of this formula, so none was compared.", "Without a U, r²SCAN+rVV10 can turn an insulating oxide or halide with moments into a metal.", "r²SCAN+rVV10 can give a metal moments that are too large, or that the real one lacks, and can choose the wrong order."], "values": {"formation_energy_eV_per_atom": -0.477, "energy_above_hull_meV_per_atom": 119, "cohesive_energy_eV_per_atom": 2.55, "band_gap_eV": 0.0, "states_at_fermi_level_per_eV_per_atom": 0.62, "unenhanced_sommerfeld_coefficient_mJ_per_K2_per_mol_of_atoms": 1.46, "density_g_per_cm3": 4.36, "volume_Å3_per_atom": 30.52, "magnetic_order": "ferromagnetic", "kind_of_order_is_decided_in_this_method": true, "net_moment_μB_per_formula_unit": 1.0, "dimensions_of_bonding": 2, "is_polar": false, "nearest_neighbours_Å": {"Cu–Br": 2.32, "In–Br": 2.65}, "neighbours": {"Cu": "4 Br (1 at 2.32, 2 at 2.39 and 1 at 2.45 Å) [CuBr₄, with angles of 87, 98, 110 and 126°]", "In": "6 Br (4 at 2.65 and 2 at 2.79 Å) [InBr₆ octahedron, angles 85 to 95°]", "Br1": "1 Cu at 2.32 Å and 1 In at 2.79 Å (Cu–Br–In 106°)", "Br2": "1 Cu at 2.45 Å and 1 Br at 2.47 Å (Cu–Br–Br 139°)", "Br3": "1 Cu at 2.39 Å and 1 In at 2.65 Å (Cu–Br–In 88°)"}, "shortest_distances_of_other_pairs_Å": {"Cu–In": 3.51}, "lowest_mixture_of_other_formulas": [{"formula": "CuBr2", "space_group": "C2/m", "share_of_atoms": 0.545, "formation_energy_eV_per_atom": -0.422, "structure_is_from": "the Materials Project"}, {"formula": "InBr3", "space_group": "C2/m", "share_of_atoms": 0.364, "formation_energy_eV_per_atom": -1.007, "structure_is_from": "the Materials Project"}, {"formula": "Br2", "share_of_atoms": 0.091}], "energy_above_that_mixture_meV_per_atom": 119}, "structure": {"cell": {"a": 10.987, "b": 9.899, "c": 6.457, "beta": 107.02}, "sites": [["Cu", "4i", 0.1912, 0, 0.6486], ["In", "2a", 0, 0, 0], ["Br", "4i", 0.2353, 0, 0.319], ["Br", "4i", 0.4223, 0, 0.8176], ["Br", "8j", 0.0973, 0.1815, 0.792]], "relaxed_in": "r²SCAN+rVV10", "before_relaxation": {"source": "a calculated one from the Alexandria database", "space_group": "C2/m", "cell": {"a": 11.389, "b": 11.564, "c": 6.671, "beta": 109.08}, "sites": [["Cu", "4i", 0.1938, 0, 0.6681], ["In", "2a", 0, 0, 0], ["Br", "4i", 0.2295, 0, 0.341], ["Br", "4i", 0.4245, 0, 0.8173], ["Br", "8j", 0.1023, 0.1561, 0.8097]]}}, "notes_on_the_results": {"notes": ["DFT reaches this structure both by itself and after a learned potential has taken the relaxation's first steps. No distortion of lower symmetry was looked for, except any that an order of spins or orbitals brings, so the crystal may be unstable against one.", "Through its 4 Br, Cu shares an edge with 1 In, and a corner with 1 In. Through its 6 Br, In shares edges with 2 Cu, and corners with 2 Cu.", "The strongest bonds, judged by their lengths, form layers, and the shortest contact between those is Br–Br at 3.72 Å.", "Its Fermi level lies about 0.2 eV below a gap of about 0.7 eV, with 1 hole between them for every 11 atoms."]}, "run_times": {"relaxation_and_ground_state": ["The learned potential PET-MAD, first guess at the structure, which DFT may not use (11 atoms): 17 s on 4 vCPUs (AMD EPYC).", "r²SCAN+rVV10 single point, 3 runs (11 atoms): from 9 s (60 k-points, light settings) to 15 s (36 k-points, spin-polarised) on 4 vCPUs (Intel Xeon), summing to 38 s.", "r²SCAN+rVV10 single point, 23 runs (spin-polarised, light settings): from 7 s (11 atoms, 54 k-points) to 35 s (44 atoms, 20 k-points) on 16 vCPUs, summing to 5.7 min.", "r²SCAN+rVV10 relaxation, 6 runs (spin-polarised): from 11 s (11 atoms, 36 k-points, 7 steps) to 91 s (22 atoms, 144 k-points, 5 steps) on 16 vCPUs, summing to 3.8 min.", "r²SCAN+rVV10 single point with band energies, 3 runs (11 atoms, 288 k-points, spin-polarised): from 28 s (bands at 52 k-points) to 51 s (bands at 220 k-points) on 16 vCPUs (Intel Xeon), summing to 1.9 min.", "Together these used 3.1 vCPU-hours."]}}